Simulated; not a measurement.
{"formula": "Fr2RbAmCl6", "space_group": "Fm-3m", "property": "electric field gradients and quadrupole couplings", "method": {"name": "r²SCAN+rVV10", "program": "dft", "known_error": "In our tests on 74 crystals, none a known magnet or with a U, 83 quadrupole couplings lay typically 10% from the measured ones, but small ones can be far off, and in four salts with nearly degenerate d orbitals Fe's Mössbauer splittings were mostly 1.6 to 3 times too large."}, "notes": ["The gradients are for atoms at rest. Vzz is the tensor's principal value of largest size. A coupling is the size of eQVzz/h, for the isotope's tabulated quadrupole moment Q (Stone, IAEA, INDC(NDS)-0833, 2021).", "Spin–orbit coupling is left out, which can move the gradients at and beside Am. In our tests it moved some heavy elements' by next to nothing, and Bi's in Bi₂Se₃ by over half.", "We haven't compared a gradient at Fr with measurement, so the known error doesn't cover it.", "The gradients are those of the magnetic state, whose order, uneven filling of the orbitals or slight distortion can give a site a gradient or an asymmetry that the structure's symmetry forbids. Where it makes a site's atoms differ, the largest is given. An NQR line leaves out the hyperfine field of that order, which would split it.", "The remaining notes are on the crystal's structure and ground state.", "Nearly all the compounds of Am and Fr from which the hull is built are copies of like elements' compounds, so a missing competing phase is likelier than usual.", "A partly filled 5f shell has several states in r²SCAN, and a calculation can end in one that is up to 0.1 eV per atom above the lowest, with another gap and another ranking of the magnetic orders. In our tests against measurement, r²SCAN bound trivalent americium too weakly, by about 0.8 eV for each Am atom, and tetravalent by 0.4. So it can make americium divalent where it really isn't.", "The ground state's moments on americium are the spins alone, without the orbital moments that spin–orbit coupling brings. In trivalent americium, the usual kind, the orbital moment cancels the spin, so americium may really have no moment.", "r²SCAN puts the filled 5f levels of americium too high and the empty ones too low, so the real gap may be much wider than r²SCAN's, as it was by 1.5 to 2 eV in our tests of three dioxides.", "With spin–orbit coupling a gap in r²SCAN+rVV10 is usually too narrow, so it needn't be nearer the real one than the gap without.", "r²SCAN+rVV10 can choose the wrong magnetic order, or give one to a crystal that really has none."], "caution": "The crystal's structure or ground state is in some doubt; see the notes after the results.", "structure": {"cell": {"a": 11.469}, "sites": [["Fr", "8c", 0.25, 0.25, 0.25], ["Rb", "4a", 0, 0, 0], ["Am", "4b", 0.5, 0.5, 0.5], ["Cl", "24e", 0.2658, 0, 0]], "relaxed_in": "r²SCAN+rVV10", "starting_structure": "a guess, made by putting other elements into another crystal's structure, with its cell estimated from like compounds, by learned potentials and a fit to DFT's volumes"}, "values": {"sites": {"Fr": {"Vzz_1e21_V_per_m2": -0.7, "asymmetry": 0.0}, "Rb": {"Vzz_1e21_V_per_m2": 0.33, "asymmetry": 0.0, "isotope": "87Rb", "quadrupole_coupling_size_MHz": 1.08, "highest_NQR_line_MHz": 0.54}, "Am": {"Vzz_1e21_V_per_m2": null}, "Cl": {"Vzz_1e21_V_per_m2": 1.69, "asymmetry": 0.3, "Vzz_axis": "at 16° to its shortest bond (to Am)", "isotope": "35Cl", "quadrupole_coupling_size_MHz": 3.34, "highest_NQR_line_MHz": 1.7}}}, "ground_state": {"method": "r²SCAN+rVV10", "program": "dft", "energy_above_hull_meV_per_atom": 40, "magnetic_order": "ferromagnetic", "kind_of_order_is_decided_in_this_method": false}, "notes_on_the_results": {"notes": ["In 10²¹ V/m², Vzz comes out as +2.73 (asymmetry 0.00) at Am. That isn't given as a value, since the f shell may be partly filled, and this calculation can't be relied on for which of its orbitals are filled.", "By Löwdin's projections, Cl's p orbital along the axis of Vzz holds 1.82 electrons, and the two across it 1.88 each on average. These counts move charge from anions to cations, so they compare only between sites with like neighbours, and to about 0.03 electron. In our tests an imbalance of under 0.2 electron followed the gradient poorly.", "The remaining notes are on the crystal's structure and ground state.", "The magnetic order is undecided, since the lowest states are too close to rank with confidence. The spins lie 8.0 Å or more apart and hardly couple, so they would be paramagnetic at all but the lowest temperatures.", "A distortion to a lower symmetry strains the crystal by up to 1.5%, which is averaged out in the structure that is given."]}, "run_times": {"this_property": ["r²SCAN+rVV10 single point with electric field gradients (10 atoms, 5×5×5 k-mesh, spin-polarised): 25 s on 16 vCPUs (Intel Xeon).", "r²SCAN+rVV10 single point (10 atoms, 5×5×5 k-mesh, spin-polarised): 44 s on 16 vCPUs (Intel Xeon).", "Together these used 18 vCPU-minutes."]}}